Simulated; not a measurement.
{"formula": "BaCrO3", "space_group": "P6_3/mmc", "property": "relaxed structure and formation energy", "method": {"name": "r²SCAN+U (U = 1 eV on Cr)", "program": "dft", "known_error": "On oxides and halides with a U in our tests, it missed measured formation enthalpies by 0.03 eV per atom and volumes by 1% on average. Its competing phases and elements may have used any of our builds. Put on one zero, their energies agreed within 0.13 meV per atom in nine of ten, but about one magnetic run in fifty ended in another state."}, "notes": ["A learned potential took the relaxation's first steps, and DFT finished it. No distortion of lower symmetry was looked for, except any that an order of spins or orbitals brings, so the crystal may be unstable against one.", "The hull is built from a list of measured and predicted phases of these elements, in the same method. Most of those were relaxed by a learned potential and then loosely by DFT, which in a few left the potential's cell as it was.", "The energies of the metals with a U, and of O₂, F₂ and Cl₂, each have a shift that is fitted to measured formation enthalpies.", "The states at the Fermi level are averaged over about 0.1 eV.", "A label such as Ba1 counts that element's sites, in the structure's order.", "The formation energy is relative to bcc Ba, Cr's fitted energy and O₂'s fitted energy.", "The relaxed crystal is itself among the listed phases, one from the Materials Project.", "r²SCAN+U can choose the wrong magnetic order, or give one to a crystal that really has none."], "caution": "Some of these results are doubtful; see the notes after them.", "values": {"formation_energy_eV_per_atom": -2.596, "energy_above_hull_meV_per_atom": 64, "band_gap_eV": 0.0, "states_at_fermi_level_per_eV_per_atom": 0.6, "unenhanced_sommerfeld_coefficient_mJ_per_K2_per_mol_of_atoms": 1.42, "density_g_per_cm3": 6.13, "volume_Å3_per_atom": 12.85, "magnetic_order": "ferromagnetic", "kind_of_order_is_decided_in_this_method": true, "net_moment_μB_per_formula_unit": 2.0, "dimensions_of_bonding": 3, "is_polar": false, "nearest_neighbours_Å": {"Cr–O": 1.93, "Ba–O": 2.83}, "neighbours": {"Ba1": "12 O (6 at 2.83 and 6 at 2.96 Å) [BaO₁₂ cuboctahedron]", "Ba2": "12 O (6 at 2.83 and 6 at 2.84 Å) [BaO₁₂ anticuboctahedron]", "Cr": "6 O at 1.93 Å [CrO₆ octahedron, angles 80 to 94°]", "O1": "2 Cr at 1.93 Å (180° apart) and 4 Ba at 2.83 Å", "O2": "2 Cr at 1.93 Å (84° apart) and 4 Ba (2 at 2.84 and 2 at 2.96 Å)"}, "shortest_distances_of_other_pairs_Å": {"Cr–Cr": 2.59, "Ba–Cr": 3.34}, "lowest_mixture_of_other_formulas": [{"formula": "Ba3Cr2O8", "space_group": "C2", "share_of_atoms": 0.65, "formation_energy_eV_per_atom": -2.686, "structure_is_from": "the Materials Project"}, {"formula": "BaCr2O4", "space_group": "Pmmn", "share_of_atoms": 0.35, "formation_energy_eV_per_atom": -2.611, "structure_is_from": "the Materials Project"}], "energy_above_that_mixture_meV_per_atom": 64}, "structure": {"cell": {"a": 5.658, "c": 9.267}, "sites": [["Ba", "2a", 0, 0, 0], ["Ba", "2c", "1/3", "2/3", 0.25], ["Cr", "4f", "1/3", "2/3", 0.6104], ["O", "6g", 0.5, 0, 0], ["O", "6h", 0.8126, 0.6252, 0.25]], "relaxed_in": "r²SCAN+U (U = 1 eV on Cr)", "before_relaxation": {"source": "a calculated one from the Materials Project", "space_group": "P6_3/mmc", "cell": {"a": 5.75, "c": 9.452}, "sites": [["Ba", "2a", 0, 0, 0], ["Ba", "2c", "1/3", "2/3", 0.25], ["Cr", "4f", "1/3", "2/3", 0.6101], ["O", "6g", 0.5, 0, 0], ["O", "6h", 0.8133, 0.6266, 0.25]]}}, "notes_on_the_results": {"notes": ["Through its 12 O, Ba1 shares faces with 8 Ba and 6 Cr, and corners with 6 Ba and 6 Cr. Through its 12 O, Ba2 shares faces with 6 Ba and 8 Cr, and corners with 12 Ba. Through its 6 O, Cr shares faces with 7 Ba and 1 Cr, and corners with 3 Ba and 3 Cr (Cr–O–Cr 180°).", "Another structure of this formula, one built by analogy with a form of BaMnO₃, in space group C2/m, lies 3 meV per atom below the crystal, which counts as a tie, and its volume is about 2% larger.", "The Cr ions lie on a symmetry axis and, by a rough count from the net moment, may have their d level partly filled. Uniform strains that split it led to no clearly lower state, but no run started from a Jahn–Teller distortion that alternates from ion to ion. So r²SCAN+U could have missed a gap that needs such a distortion, or an order of the orbitals or charges.", "Occupations of the d shells' natural orbitals, out of 1 for each spin, with U = 1 eV on Cr: Cr, majority 0.84 × 2, 0.79, 0.39 × 2 and minority 0.31 × 2, 0.16, 0.15 × 2.", "The electrons with a U may settle in several states, and this is the lowest that a search found in this cell.", "The crystal comes out as a metal with its U, which suits insulators: a U favours moments, and an order of charges or orbitals that would open a gap can be missed."]}, "run_times": {"relaxation_and_ground_state": ["r²SCAN+U single point, 16 runs (20 atoms): from 14 s (144 k-points, light settings) to 3.2 min (144 k-points, spin-polarised, light settings) on 4 vCPUs (AMD EPYC), summing to 12 min.", "r²SCAN+U single point, 11 runs (spin-polarised): from 12 s (20 atoms, 144 k-points, light settings) to 48 s (40 atoms, 200 k-points) on 16 vCPUs, summing to 4.5 min.", "r²SCAN+U search for the lowest filling of the orbitals, 2 runs (20 atoms, 18 k-points, spin-polarised, light settings): 14 s to 2.3 min each on 4 vCPUs (AMD EPYC).", "r²SCAN+U relaxation, 3 runs (spin-polarised): from 16 s (20 atoms, 196 k-points, 5 steps) to 95 s (40 atoms, 90 k-points, 8 steps) on 16 vCPUs (AMD EPYC), summing to 2.4 min.", "r²SCAN+U single point, 2 runs (20 atoms, 100 k-points, spin-polarised, light settings): 27 to 61 s each on 16 vCPUs (AMD EPYC).", "r²SCAN+U single point with band energies, 2 runs (20 atoms, 486 k-points, spin-polarised): 24 s (bands at 3 k-points) and 33 s (bands at 90 k-points) on 16 vCPUs (AMD EPYC).", "Together these used 3.4 vCPU-hours."]}}